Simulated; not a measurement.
{"formula": "Cu2SiSe3", "space_group": "Cc", "property": "point defect", "of": {"defect": "Se vacancy", "site": ["Se", "4a", 0.3828, 0.4152, 0.1217]}, "method": {"name": "DD-RSH-CAM supercell at one k-point, with the atoms held where r²SCAN left them after a search in PBEsol, and corrected for its size", "program": "VASP 6.6.1, with our DFT code for the band gap and the permittivities, and pydefect 0.10.1 for the correction", "known_error": "Seven anion vacancies' levels were 0.2 eV from measured ones on average."}, "notes": ["Charges from +2 to 0 were calculated, in a supercell of 48 atoms whose images lie 10.2 Å apart. There, at one mean-value k-point, away from Γ, VASP relaxed nine defect structures with PBEsol, and then, with r²SCAN, the best at each charge that the defect held. A relaxation stops, often at its first step in the second functional, once it is predicted to gain under 4 meV more in the first or 8 meV in the second, and that gain is counted. One that runs out of steps may have up to 50 meV left. The size correction (after Kumagai and Oba) uses a static permittivity of 11.2 to 13.8 by axis. Of three sites it is on the one that is lowest at a charge of +2, by 0.12 and 0.30 eV in PBEsol. Its other charges were started only there, and on another site its levels may differ.", "Only the nearest neighbours are listed, so longer bonds may be left out.", "The remaining notes are on the crystal's structure and ground state.", "r²SCAN puts Cu's and Ag's filled d levels too high, so such a compound's gap is typically 0.6 to 1.1 eV too narrow, and can close."], "caution": "Some of these results are doubtful; see the notes after them.", "values": {"host_band_gap_eV": 1.79, "stable_charges": [0], "further_charges_may_be_stable": true, "transition_levels": []}, "structure": {"cell": {"a": 6.676, "b": 11.727, "c": 6.681, "beta": 108.48}, "sites": [["Cu", "4a", 0, 0.0867, 0], ["Cu", "4a", 0.0088, 0.2548, 0.5013], ["Si", "4a", 0.0262, 0.4151, 0.0227], ["Se", "4a", 0.3828, 0.4152, 0.1217], ["Se", "4a", 0.3876, 0.0786, 0.143], ["Se", "4a", 0.3875, 0.2418, 0.6251]], "relaxed_in": "r²SCAN", "starting_structure": "a calculated one from the Materials Project"}, "ground_state": {"method": "r²SCAN", "program": "our DFT code", "energy_above_hull_meV_per_atom": 19, "magnetic_order": "none"}, "notes_on_the_results": {"notes": ["VASP then ran DD-RSH-CAM on one of the defect's structures and on the perfect cell, with the atoms held. Those are the states that were stable in r²SCAN or might become so, and the hybrid hasn't tested any other charge. The valence-band top is the perfect cell's highest level, moved by r²SCAN's step from its k-point to the true top, and the gap of 1.8 eV is DD-RSH-CAM's by our DFT code. DD-RSH-CAM's share of exact exchange falls from 100% at short range to 10% at long range, which is the inverse of the crystal's electronic permittivity, and is half way between at 0.4 Å. In our tests DD-RSH-CAM gives Cu₂O its measured gap, but makes those of CuCl, CuBr and CuI 0.5 to 0.8 eV too wide.", "The defect seems to be neutral at every Fermi level, with no level found in the gap. No positive state was found to be stable in the gap. No negative state was found to be stable in the gap.", "Counting from the valence-band top, the study from r²SCAN's energies, in HSE06's gap of 1.4 eV, has no level in the gap.", "At a charge of 0, one Cu atom nearby moves 1.1 Å towards the site, and then has 1 Si at 2.37 Å, 2 Se at 2.52 Å and 1 Cu at 2.58 Å, while 2 other Cu atoms move 0.6 to 1.1 Å.", "At a charge of 0, DD-RSH-CAM leaves a force of 1.3 eV/Å, net of any in the perfect cell, on an atom, so that state might gain up to some tenths of an eV by relaxing.", "No run was made at a negative charge, since the search stops where PBEsol shows no level of the defect's own for more electrons, so such a state isn't ruled out.", "The study in r²SCAN has these doubts, which the hybrid hasn't tested. With the Fermi level at the conduction-band bottom, Si on Se's site and a distant vacancy of Si together cost 1.0 eV less, so there this vacancy may turn into such a pair. A separate search, for the crystal's doping limits, found this defect lower, with a formation energy at the valence-band top of 2.71 eV at a charge of −1 and 4.03 eV at −2, though perhaps on another site. So a stable charge or a level may be missing or wrong here."]}, "run_times": {"this_property": ["Our DFT code, r²SCAN DFPT permittivity and Born charges with their ground state (12 atoms, 180 k-points, 180-point k-mesh for the density and further k-points of its own for the field's response): 4.4 min on 16 vCPUs (AMD EPYC).", "Our DFT code, RPA@r²SCAN dielectric matrix at one q-point with its ground state (12 atoms, 3 k-points, 1,035 empty bands, 150 eV screening cutoff): 32 s on 16 vCPUs (AMD EPYC).", "Our DFT code, DD-RSH-CAM single point (12 atoms, 4×4×4 k-mesh): 2.3 min on 16 vCPUs (AMD EPYC).", "Our DFT code, DD-RSH-CAM's screened stand-in single point with band energies (12 atoms, 4×4×4 k-mesh, bands at 1 k-point): 2.8 min on 16 vCPUs (AMD EPYC).", "Our DFT code, r²SCAN single point (12 atoms, 36 k-points): 16 s on 4 vCPUs (AMD EPYC).", "Our DFT code, HSE06 single point with band energies (12 atoms, 4×4×4 k-mesh, bands at 1 k-point): 2.0 min on 16 vCPUs (AMD EPYC).", "Our DFT code, r²SCAN single point with band energies (12 atoms, 80 k-points, bands at 4 k-points): 26 s on 4 vCPUs (AMD EPYC).", "Our DFT code, r²SCAN DFPT Γ-point phonons, permittivity and Born charges with their ground state (12 atoms, 180 k-points, 180-point k-mesh for the density and further k-points of its own for the field's response): 3.1 min on 16 vCPUs (AMD EPYC).", "pydefect, finite-size charge corrections, 6 runs: 2 to 3 s each on 4 vCPUs (AMD EPYC), summing to 13 s.", "Its runs, timed or not, include those on the perfect crystal, and the semilocal search for the defect's structures."]}}